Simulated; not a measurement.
{"series": "on amorphous SiO₂ with 4.1 OH per nm²: first a precursor of V binds at O–H and loses Cl as HCl; and in this step the grafted group loses Cl as HCl to another O–H", "what_changes": "the rest of the precursor", "about": "These values are gathered from the members' own records, and the series may have further members that aren't given here. A pair of members is compared in the methods that have both. The methods disagree on it if two put it in opposite orders, each by more than any stated margin, and it's otherwise too close to tell if one is within that margin. Signs are counted likewise. A percentage is null where the mean size is within the margin. Agreement between methods doesn't show that they're right.", "quantities": [{"quantity": "the barrier from the lowest earlier minimum on the surface to the saddle, in eV", "methods_and_checks": ["Plane-wave PAW DFT on slabs in the DFT code, with no zero-point terms. A learned potential proposed the structures, r²SCAN+rVV10 converged them, and any other method is a single point on those. This sort of step missed our check against measurements. Against 4 measured apparent activation energies, of silanes with silica's OH and of water with Al–CH₃, with zero-point terms added, r²SCAN+rVV10 was off by 0.27 eV on average (31% of their mean size), and too low in 2. On the same structures the error was 0.26 eV (30%) in HSE06-D3(BJ), 0.28 eV (33%) in rev-vdW-DF2, 0.48 eV (56%) in RPBE. Of 5 differences over 0.3 eV between those cases, r²SCAN+rVV10 had the right sign in 3, and was off by 0.45 eV (55%) on average. One reference was measured in supercritical CO₂, and one is our slope through two measured rates. No barrier of a metal precursor, or on a nitride, was checked. As a rough test of energies, one molecule's ligand exchanges in r²SCAN+rVV10 released this share of a whole cycle's measured heat, which includes the film's condensation: 72% for Al₂O₃. RPBE has no dispersion term, so can put a state that dispersion binds, as it does a large adsorbed molecule, far too high. The methods' agreement is therefore also counted without it. A value “on a cluster” is a hybrid's on the slab, corrected to the named method on a cluster that is cut from it, and so isn't independent of that hybrid's."], "members": [{"member": "VCl₄", "note": "Its first exchange was kept to paired silanols, and so may be at another site than that exchange's own record has. It lies at whichever site of one amorphous patch its own search chose, so a difference from another member can be that of their sites.", "r²SCAN+rVV10": 0.87, "CCSD(T) on a cluster": 0.94, "HSE06-D3(BJ)": 0.87, "rev-vdW-DF2": 0.8, "RPBE": 0.81, "ωB97M-V on a cluster": 0.97}, {"member": "VOCl₃", "note": "Its first exchange was kept to paired silanols, and so may be at another site than that exchange's own record has. It lies at whichever site of one amorphous patch its own search chose, so a difference from another member can be that of their sites.", "r²SCAN+rVV10": 0.66, "HSE06-D3(BJ)": 0.74, "rev-vdW-DF2": 0.66, "RPBE": 0.91, "ωB97M-V": 0.83}], "agreement": {"margin": 0.03, "all methods but CCSD(T) on a cluster and RPBE and ωB97M-V on a cluster": {"on_each_member's_sign": {"agree": 2, "disagree": 0}, "on_each_pair's_order": {"agree": 1, "disagree": 0}}, "all methods": {"on_each_member's_sign": {"agree": 2, "disagree": 0}, "on_each_pair's_order": {"agree": 0, "disagree": 1}}, "HSE06-D3(BJ) against r²SCAN+rVV10": {"on_each_member's_sign": {"agree": 2, "disagree": 0}, "on_each_pair's_order": {"agree": 1, "disagree": 0}, "mean_difference": 0.04, "mean_absolute_difference_as_percent_of_the_mean_size": 5.2, "mean_absolute_difference_in_changes_between_members_as_percent_of_their_mean_size": 38.1}, "rev-vdW-DF2 against r²SCAN+rVV10": {"on_each_member's_sign": {"agree": 2, "disagree": 0}, "on_each_pair's_order": {"agree": 1, "disagree": 0}, "mean_difference": -0.035, "mean_absolute_difference_as_percent_of_the_mean_size": 4.6, "mean_absolute_difference_in_changes_between_members_as_percent_of_their_mean_size": 33.3}, "RPBE against r²SCAN+rVV10": {"on_each_member's_sign": {"agree": 2, "disagree": 0}, "on_each_pair's_order": {"agree": 0, "disagree": 1}, "mean_difference": 0.095, "mean_absolute_difference_as_percent_of_the_mean_size": 20.3, "mean_absolute_difference_in_changes_between_members_as_percent_of_their_mean_size": 147.6}}}, {"quantity": "the largest rise on the whole way from the reactants to the products, any desorption included, in eV", "methods_and_checks": ["Plane-wave PAW DFT on slabs in the DFT code, with no zero-point terms. A learned potential proposed the structures, r²SCAN+rVV10 converged them, and any other method is a single point on those. This sort of step missed our check against measurements. Against 4 measured apparent activation energies, of silanes with silica's OH and of water with Al–CH₃, with zero-point terms added, r²SCAN+rVV10 was off by 0.27 eV on average (31% of their mean size), and too low in 2. On the same structures the error was 0.26 eV (30%) in HSE06-D3(BJ), 0.28 eV (33%) in rev-vdW-DF2, 0.48 eV (56%) in RPBE. Of 5 differences over 0.3 eV between those cases, r²SCAN+rVV10 had the right sign in 3, and was off by 0.45 eV (55%) on average. One reference was measured in supercritical CO₂, and one is our slope through two measured rates. No barrier of a metal precursor, or on a nitride, was checked. As a rough test of energies, one molecule's ligand exchanges in r²SCAN+rVV10 released this share of a whole cycle's measured heat, which includes the film's condensation: 72% for Al₂O₃. RPBE has no dispersion term, so can put a state that dispersion binds, as it does a large adsorbed molecule, far too high. The methods' agreement is therefore also counted without it. A value “on a cluster” is a hybrid's on the slab, corrected to the named method on a cluster that is cut from it, and so isn't independent of that hybrid's."], "members": [{"member": "VCl₄", "note": "Its first exchange was kept to paired silanols, and so may be at another site than that exchange's own record has. It lies at whichever site of one amorphous patch its own search chose, so a difference from another member can be that of their sites.", "r²SCAN+rVV10": 0.87, "CCSD(T) on a cluster": 0.94, "HSE06-D3(BJ)": 0.87, "rev-vdW-DF2": 0.8, "RPBE": 0.81, "ωB97M-V on a cluster": 0.97}, {"member": "VOCl₃", "note": "Its first exchange was kept to paired silanols, and so may be at another site than that exchange's own record has. It lies at whichever site of one amorphous patch its own search chose, so a difference from another member can be that of their sites.", "r²SCAN+rVV10": 0.73, "HSE06-D3(BJ)": 0.75, "rev-vdW-DF2": 0.66, "RPBE": 0.91, "ωB97M-V": 0.83}], "agreement": {"margin": 0.03, "all methods but CCSD(T) on a cluster and RPBE and ωB97M-V on a cluster": {"on_each_member's_sign": {"agree": 2, "disagree": 0}, "on_each_pair's_order": {"agree": 1, "disagree": 0}}, "all methods": {"on_each_member's_sign": {"agree": 2, "disagree": 0}, "on_each_pair's_order": {"agree": 0, "disagree": 1}}, "HSE06-D3(BJ) against r²SCAN+rVV10": {"on_each_member's_sign": {"agree": 2, "disagree": 0}, "on_each_pair's_order": {"agree": 1, "disagree": 0}, "mean_difference": 0.01, "mean_absolute_difference_as_percent_of_the_mean_size": 1.3, "mean_absolute_difference_in_changes_between_members_as_percent_of_their_mean_size": 14.3}, "rev-vdW-DF2 against r²SCAN+rVV10": {"on_each_member's_sign": {"agree": 2, "disagree": 0}, "on_each_pair's_order": {"agree": 1, "disagree": 0}, "mean_difference": -0.07, "mean_absolute_difference_as_percent_of_the_mean_size": 8.7, "mean_absolute_difference_in_changes_between_members_as_percent_of_their_mean_size": 0.0}, "RPBE against r²SCAN+rVV10": {"on_each_member's_sign": {"agree": 2, "disagree": 0}, "on_each_pair's_order": {"agree": 0, "disagree": 1}, "mean_difference": 0.06, "mean_absolute_difference_as_percent_of_the_mean_size": 15.0, "mean_absolute_difference_in_changes_between_members_as_percent_of_their_mean_size": 171.4}}}, {"quantity": "the reaction energy, in eV", "methods_and_checks": ["Plane-wave PAW DFT on slabs in the DFT code, with no zero-point terms. A learned potential proposed the structures, r²SCAN+rVV10 converged them, and any other method is a single point on those. This sort of step missed our check against measurements. Against 4 measured apparent activation energies, of silanes with silica's OH and of water with Al–CH₃, with zero-point terms added, r²SCAN+rVV10 was off by 0.27 eV on average (31% of their mean size), and too low in 2. On the same structures the error was 0.26 eV (30%) in HSE06-D3(BJ), 0.28 eV (33%) in rev-vdW-DF2, 0.48 eV (56%) in RPBE. Of 5 differences over 0.3 eV between those cases, r²SCAN+rVV10 had the right sign in 3, and was off by 0.45 eV (55%) on average. One reference was measured in supercritical CO₂, and one is our slope through two measured rates. No barrier of a metal precursor, or on a nitride, was checked. As a rough test of energies, one molecule's ligand exchanges in r²SCAN+rVV10 released this share of a whole cycle's measured heat, which includes the film's condensation: 72% for Al₂O₃. RPBE has no dispersion term, so can put a state that dispersion binds, as it does a large adsorbed molecule, far too high. The methods' agreement is therefore also counted without it. A value “on a cluster” is a hybrid's on the slab, corrected to the named method on a cluster that is cut from it, and so isn't independent of that hybrid's."], "members": [{"member": "VCl₄", "note": "Its first exchange was kept to paired silanols, and so may be at another site than that exchange's own record has. It lies at whichever site of one amorphous patch its own search chose, so a difference from another member can be that of their sites.", "r²SCAN+rVV10": 0.77, "CCSD(T) on a cluster": 0.66, "HSE06-D3(BJ)": 0.68, "rev-vdW-DF2": 0.62, "RPBE": 0.16, "ωB97M-V on a cluster": 0.67}, {"member": "VOCl₃", "note": "Its first exchange was kept to paired silanols, and so may be at another site than that exchange's own record has. It lies at whichever site of one amorphous patch its own search chose, so a difference from another member can be that of their sites.", "r²SCAN+rVV10": 0.64, "HSE06-D3(BJ)": 0.7, "rev-vdW-DF2": 0.63, "RPBE": 0.43, "ωB97M-V": 0.57}], "agreement": {"margin": 0.03, "all methods but CCSD(T) on a cluster and RPBE and ωB97M-V on a cluster": {"on_each_member's_sign": {"agree": 2, "disagree": 0}, "on_each_pair's_order": {"agree": 0, "disagree": 0, "too_close_to_tell": 1}}, "all methods": {"on_each_member's_sign": {"agree": 2, "disagree": 0}, "on_each_pair's_order": {"agree": 0, "disagree": 1}}, "HSE06-D3(BJ) against r²SCAN+rVV10": {"on_each_member's_sign": {"agree": 2, "disagree": 0}, "on_each_pair's_order": {"agree": 0, "disagree": 0, "too_close_to_tell": 1}, "mean_difference": -0.015, "mean_absolute_difference_as_percent_of_the_mean_size": 10.6, "mean_absolute_difference_in_changes_between_members_as_percent_of_their_mean_size": 115.4}, "rev-vdW-DF2 against r²SCAN+rVV10": {"on_each_member's_sign": {"agree": 2, "disagree": 0}, "on_each_pair's_order": {"agree": 0, "disagree": 0, "too_close_to_tell": 1}, "mean_difference": -0.08, "mean_absolute_difference_as_percent_of_the_mean_size": 11.3, "mean_absolute_difference_in_changes_between_members_as_percent_of_their_mean_size": 107.7}, "RPBE against r²SCAN+rVV10": {"on_each_member's_sign": {"agree": 2, "disagree": 0}, "on_each_pair's_order": {"agree": 0, "disagree": 1}, "mean_difference": -0.41, "mean_absolute_difference_as_percent_of_the_mean_size": 58.2, "mean_absolute_difference_in_changes_between_members_as_percent_of_their_mean_size": 307.7}}}]}